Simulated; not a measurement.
{"formula": "Na3AlH6", "space_group": "P2_1/c", "property": "surface energy and band edges", "of": {"face": "(0 1 0)", "termination": "H, with H at 0.35 Å and NaH at 1.02 Å beneath it as cut"}, "method": {"name": "r²SCAN on a slab, with HSE06 for the band edges that are marked so", "program": "dft", "known_error": "In our tests on ten faces, ionisation energies were on average 0.4 eV off in HSE06 and 0.8 in r²SCAN, and up to 1.1 and 1.7 too low (MgO), and seven faces' affinities 0.3 and 0.4 eV off on average, and up to 0.9 and 1.2; the surface energy is untested."}, "notes": ["The cut parts a slightly buckled plane of atoms, and a face that ends in the whole plane can have very different values.", "The cut breaks 14.8 Na–H (2.21 to 2.55 Å) and 4.9 Al–H (1.77 Å) bonds per nm², besides 4.9 Na–H (2.62 Å) contacts, for the two new faces together.", "The slab is bare and stoichiometric. A learned potential (PET-OMat) chose its cut and starting positions, from which r²SCAN relaxed it, with its middle held. A reconstruction may have been missed.", "The remaining notes are on the crystal's structure and ground state.", "The gap in r²SCAN is typically 20 to 30% too narrow, by our tests."], "values": {"surface_energy_J_per_m2": 0.48, "ionisation_energy_eV": 5.41, "electron_affinity_eV": 1.87, "ionisation_energy_hse06_eV": 5.77, "electron_affinity_hse06_eV": 1.77, "gap_at_face_eV": 3.54, "tensile_surface_stress_averaged_over_directions_N_per_m": 0.2, "outer_atoms_move_out_from_slab_middle_A": {"H": -0.17}}, "structure": {"cell": {"a": 5.312, "b": 5.503, "c": 9.297, "beta": 124.8}, "sites": [["Na", "2a", 0, 0, 0], ["Na", "4e", 0.2581, 0.0482, 0.7474], ["Al", "2d", 0.5, 0, 0.5], ["H", "4e", 0.1841, 0.045, 0.283], ["H", "4e", 0.2732, 0.6699, 0.0443], ["H", "4e", 0.3994, 0.2327, 0.0612]], "relaxed_in": "r²SCAN", "starting_structure": "a measured one, of the deuterated compound, from the Crystallography Open Database", "slab": {"atoms": 60, "thickness_A": 16.5, "surface_cell": {"a": 5.31, "b": 7.63, "gamma": 90.0}}}, "ground_state": {"method": "r²SCAN", "program": "dft", "energy_above_hull_meV_per_atom": 0, "magnetic_order": "none"}, "notes_on_the_results": {"notes": ["Another cut of this face gives 0.52 J/m²."]}, "run_times": {"this_property": ["The learned potential PET-OMat, first guess at the structure, which DFT may not use (20 atoms): 14 s on 4 vCPUs (AMD EPYC).", "The learned potential PET-OMat, screening and relaxations of candidate slabs, 3 runs (at most 128 atoms): from 90 s (1 face) to 18 min (14 faces) on 16 vCPUs, summing to 23 min.", "r²SCAN single point, 11 runs (cell with vacuum): from 7 s (40 atoms, 9 k-points) to 35 s (60 atoms, 12 k-points) on 16 vCPUs (Intel Xeon), summing to 3.7 min.", "r²SCAN single point, 5 runs: from 6 s (20 atoms, 60 k-points) to 31 s (40 atoms, 6 k-points, cell with vacuum) on 4 vCPUs (Intel Xeon), summing to 2.1 min.", "r²SCAN single point, 2 runs (20 atoms): 5 s (60 k-points) and 10 s (4×4×4 k-mesh) on 4 vCPUs.", "r²SCAN single point (40 atoms, 16 k-points, cell with vacuum): 8 s on 16 vCPUs (AMD EPYC).", "r²SCAN relaxation in a fixed cell (40 atoms, 12 k-points, cell with vacuum, 5 steps): 23 s on 4 vCPUs (AMD EPYC 9R45).", "r²SCAN relaxation in a fixed cell, 9 runs (cell with vacuum): from 15 s (40 atoms, 12 k-points, 4 steps) to 39 s (60 atoms, 12 k-points, 5 steps) on 16 vCPUs (Intel Xeon), summing to 4.0 min.", "r²SCAN single point with band energies, 5 runs (60 atoms, cell with vacuum): from 60 s (12 k-points, bands at 29 k-points) to 88 s (16 k-points, bands at 38 k-points) on 16 vCPUs (Intel Xeon), summing to 5.7 min.", "r²SCAN single point with band energies, 2 runs (20 atoms, bands at 1 k-point): 5 s (24 k-points) and 6 s (36 k-points) on 4 vCPUs (Intel Xeon).", "HSE06 single point with band energies (20 atoms, 24 k-points, bands at 1 k-point): 11 s on 16 vCPUs (Intel Xeon).", "HSE06 single point, 5 runs (40 atoms, cell with vacuum): from 23 s to 33 s (both of those: 6 k-points) on 16 vCPUs (Intel Xeon), summing to 2.4 min.", "Together these used 11 vCPU-hours.", "These runs were for 5 cuts of its faces together."]}}